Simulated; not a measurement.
{"formula": "MnCu3Au12", "space_group": "P4/mmm", "property": "Bader charges", "method": {"name": "r²SCAN, with Bader's analysis of the density", "program": "our DFT code", "known_error": "In our tests on over 100 crystals, our DFT code's and VASP's mean charges of an element differed by 0.01 e in the median, and by about 0.3 e at most, in perchlorates, where our DFT code's match a calculation with all the electrons."}, "notes": ["Sites are numbered by element in the order of the structure's list, and are given only where an element's atoms differ by 0.05 e or more.", "A Bader charge is not an oxidation state: in a salt it's usually smaller, and in an alloy it also counts how the atoms share the space.", "Our own script averages the atoms' charges, and gives any maximum of the density on a bond between two like atoms of a non-metal or metalloid to those atoms.", "Electrons between the atoms, as in an electride, count as an atom's unless the density has a maximum there.", "The values leave out spin–orbit coupling.", "The remaining notes are on the crystal's structure and ground state.", "r²SCAN can give a metal moments that are too large, or that the real one lacks, and can choose the wrong order."], "caution": "The crystal's structure or ground state is in some doubt; see the notes after the results.", "structure": {"cell": {"a": 4.039, "c": 16.034}, "sites": [["Mn", "1a", 0, 0, 0], ["Cu", "1b", 0, 0, 0.5], ["Cu", "2g", 0, 0, 0.2538], ["Au", "1c", 0.5, 0.5, 0], ["Au", "1d", 0.5, 0.5, 0.5], ["Au", "2h", 0.5, 0.5, 0.2524], ["Au", "4i", 0, 0.5, 0.1281], ["Au", "4i", 0, 0.5, 0.3764]], "relaxed_in": "r²SCAN", "starting_structure": "a calculated one from the Alexandria database"}, "values": {"mean_charges_e": {"Mn": 1.09, "Cu": 0.42, "Au": -0.19}, "charges_of_unlike_sites_e": {"Au1": -0.36, "Au2": -0.13, "Au3": -0.14, "Au4": -0.25, "Au5": -0.14}, "mean_basin_volumes_Å3": {"Mn": 11.0, "Cu": 11.5, "Au": 18.0}}, "ground_state": {"method": "r²SCAN", "program": "our DFT code", "energy_above_hull_meV_per_atom": 24, "magnetic_order": "antiferromagnetic"}, "notes_on_the_results": {"notes": ["The remaining notes are on the crystal's structure and ground state.", "In its magnetic order, a distortion strains the crystal by up to 0.6%, which is averaged out in the structure that is given."]}, "run_times": {"this_property": ["Our DFT code, r²SCAN single point with Bader charges (32 atoms, 288 k-points, spin-polarised): 4.3 min on 16 vCPUs (Intel Xeon)."]}}